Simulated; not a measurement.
{"material": "Au₂Pb on 4H-SiC(0001)", "family": "contacts to silicon carbide", "design": {"semiconductor": "4H-SiC", "face": "(0001)", "contact": "Au2Pb"}, "name": "Au₂Pb on 4H-SiC(0001)", "semiconductor": "4H-SiC", "semiconductor_face": "(0001)", "contact": "Au2Pb", "contact_structure": "relaxed from COD 1510457", "contact_space_group": "Fd-3m", "spin": "none, so any magnetic order is left out", "terminating_element": null, "segregated_element": null, "method": "Periodic cells of alternating semiconductor and contact, each with two interfaces and its own orientation of the contact, which takes the strain. The learned potential PET-MAD chose each cell's endings and arrangement. Our DFT code then relaxed all but the semiconductor's middle in r²SCAN (PAW, 480 eV). A barrier joins r²SCAN's Fermi level to the bulk's HSE06 band edges through the electrostatic potential in that middle, with spin–orbit coupling in the valence edge. It is the named face's, and the interface energy is the mean of that face's and the opposite one's. The interface energy is against the bulk semiconductor and the strained contact, whose strain energy is the learned potential's, at the chemical potentials given, which are in the middle of any range that is left free, and against the pure element for any added atoms. That with no reservoir has each cell at the potentials that favour it least, of those that the two crystals allow. A relaxation has settled once its forces are under 0.12 eV/Å and the next step promises under 0.03 eV, or once they are under 0.35 eV/Å and two steps have gained under 0.03 eV.", "check_against_measurements": {"summary": "This method failed its comparison with measurements on such contacts. Against 8 published barriers of cleanly laid or reacted contacts on bare 6H-SiC, it was 0.39 eV off (root mean square), and 0.18 eV too high on average. Seven more, on oxygen-covered 3C-SiC, were 0.71 eV too low. Over all 15, the difference between two contacts was 0.51 eV off, which is worse than the 0.41 eV of predicting none, and had the right sign in only 12 of 23 pairs that differ by 0.2 eV or more. Most compounds, and interface energies, are unchecked. The calculated gaps are 0.11 to 0.14 eV under the measured ones in Hara's thesis (Kyoto University). So these values are this method's, and aren't known to be a real contact's.", "properties": {}}, "notes": ["with one cell, the barrier is that of the arrangement found, and another search could give a different one", "on this polar face the barrier is rough, as the potential's slope in the semiconductor's middle is followed in a straight line to the face", "every interface is clean and at 0 K; the search lets the outer 3 to 4 Å of each crystal mix, which for a reactive metal can take up most or all of the contact, as that may be only 11 Å thick", "the search is short and can miss the lowest arrangement, and the barriers have no image lowering or band bending", "the k-mesh is shifted to leave out the zone's centre, so states at a band's very edge aren't sampled; a negative barrier means that the Fermi level lies in the band, and its size is rough", "VASP supplied the band edges' small steps from the k-mesh to the true extrema, and the spin–orbit shift", "the search could add or remove outer atoms, so the element that meets the contact needn't be the one that usually ends this face"], "electron_barrier_eV": 1.63, "hole_barrier_eV": 1.51, "hse06_band_gap_eV": 3.14, "interface_energy_J_per_m2": 1.31, "interface_energy_with_no_reservoir_J_per_m2": 1.68, "values_are": "means over the cells", "cells_without_a_result": 0, "barrier_standard_error_eV": 0.27, "barrier_standard_error_is": "from the 0.27 eV by which such a contact's cells usually scatter", "chemical_potentials_against_the_elements_eV": {"Si": -0.36, "C": -0.36, "Au": -0.04, "Pb": -0.09}, "cells": [{"contact_face": "(111)", "contact_strains_percent": [-6.3, -6.3], "area_angstrom2": 24.6, "formula": "C27Au10Pb4Si30", "electron_barrier_eV": 1.63, "hole_barrier_eV": 1.51, "interface_energy_J_per_m2": 1.31, "rough_electron_barrier_at_the_opposite_face_eV": 1.14, "k_mesh": [6, 6, 1], "largest_force_eV_per_angstrom": 0.115, "relaxation_settled": true, "thickest_mixed_layer_angstrom": 0.0, "contact_atoms": 14, "contact_atoms_over_3.6_angstrom_from_the_semiconductors": 9, "structure_from_the_learned_potential": {"lattice_angstrom": [[0.0, 5.327, 0.0], [-4.614, -2.664, 0.0], [1.745, 1.214, 37.258]], "species": ["Pb", "Au", "Pb", "Au", "Au", "Si", "Si", "Si", "C", "C", "C", "Si", "Si", "Si", "C", "C", "C", "Si", "Si", "Si", "C", "C", "C", "Si", "Si", "Si", "C", "C", "C", "Si", "Si", "Si", "C", "C", "C", "Si", "Si", "Si", "C", "C", "C", "Si", "Si", "Si", "C", "C", "C", "Si", "Si", "Si", "C", "C", "C", "Si", "Si", "Si", "C", "C", "C", "Si", "Si", "Si", "Au", "Au", "Au", "Pb", "Au", "Pb", "Au", "Au", "Au"], "cartesian_positions_angstrom": [[-1.838, 3.695, -17.258], [-0.086, 1.024, -16.08], [-3.412, 1.021, -15.906], [-3.068, -1.776, -13.746], [-1.533, 0.84, -13.69], [-1.24, 2.83, -12.266], [-3.387, 0.181, -12.248], [-4.597, 2.3, -12.235], [-1.538, 2.662, -10.4], [-3.082, -0.003, -10.392], [-4.612, 2.66, -10.383], [-4.617, -0.895, -9.763], [-1.543, 4.438, -9.767], [-3.072, 1.776, -9.762], [-4.616, -0.892, -7.881], [-1.542, 4.439, -7.882], [-3.073, 1.775, -7.878], [-4.615, 0.886, -7.244], [-3.077, 3.551, -7.239], [-1.538, 0.886, -7.237], [-1.539, 0.887, -5.35], [-3.076, -1.776, -5.351], [-4.614, 0.888, -5.354], [-4.614, -0.888, -4.722], [-1.538, 4.439, -4.722], [-3.077, 1.775, -4.722], [-4.614, -0.888, -2.836], [-1.538, 4.44, -2.836], [-3.076, 1.776, -2.836], [-3.076, 0.0, -2.205], [0.0, 0.0, -2.205], [-1.538, 2.664, -2.205], [-3.076, 0.0, -0.312], [0.0, 0.0, -0.312], [-1.538, 2.664, -0.312], [-4.614, -0.888, 0.312], [-1.538, 4.44, 0.312], [-3.076, 1.776, 0.312], [-4.614, -0.888, 2.199], [-1.538, 4.44, 2.199], [-3.076, 1.776, 2.199], [-1.538, 0.888, 2.83], [-3.076, -1.776, 2.83], [-4.614, 0.888, 2.83], [-1.537, 0.89, 4.728], [-3.076, -1.775, 4.728], [-4.614, 0.89, 4.728], [-4.613, -0.885, 5.349], [-1.54, 4.441, 5.348], [-3.075, 1.776, 5.349], [-1.539, 4.443, 7.242], [-3.074, 1.775, 7.243], [-4.611, -0.882, 7.243], [-4.612, 2.667, 7.859], [-1.537, 2.667, 7.867], [-3.074, 0.002, 7.878], [-4.614, 2.667, 9.752], [-1.538, 2.668, 9.77], [-3.076, 0.004, 9.802], [-1.522, 4.446, 10.413], [-3.084, 1.793, 10.406], [-0.005, 1.766, 10.412], [-3.061, 2.001, 12.79], [-0.216, 1.705, 12.792], [-1.377, 4.322, 12.803], [-3.06, 0.024, 15.105], [-1.468, 2.662, 15.228], [0.054, 5.385, 16.384], [-2.056, -1.508, 17.861], [-2.405, 1.171, 17.92], [0.096, 2.219, 18.804]]}, "structure_relaxed_in_r2scan": {"lattice_angstrom": [[0.0, 5.327, 0.0], [-4.614, -2.664, 0.0], [1.787, 1.178, 37.223]], "species": ["Pb", "Au", "Pb", "Au", "Au", "Si", "Si", "Si", "C", "C", "C", "Si", "Si", "Si", "C", "C", "C", "Si", "Si", "Si", "C", "C", "C", "Si", "Si", "Si", "C", "C", "C", "Si", "Si", "Si", "C", "C", "C", "Si", "Si", "Si", "C", "C", "C", "Si", "Si", "Si", "C", "C", "C", "Si", "Si", "Si", "C", "C", "C", "Si", "Si", "Si", "C", "C", "C", "Si", "Si", "Si", "Au", "Au", "Au", "Pb", "Au", "Pb", "Au", "Au", "Au"], "cartesian_positions_angstrom": [[-1.788, 3.705, -17.283], [-0.07, 0.959, -16.093], [-3.41, 0.976, -15.934], [-3.122, -1.781, -13.736], [-1.559, 0.896, -13.708], [-1.268, 2.867, -12.261], [-3.358, 0.165, -12.247], [-4.645, 2.312, -12.233], [-1.534, 2.668, -10.392], [-3.074, -0.002, -10.387], [-4.612, 2.66, -10.378], [-4.614, -0.895, -9.766], [-1.541, 4.441, -9.759], [-3.066, 1.779, -9.765], [-4.612, -0.891, -7.877], [-1.538, 4.439, -7.873], [-3.07, 1.776, -7.877], [-4.611, 0.887, -7.245], [-3.074, 3.551, -7.241], [-1.536, 0.887, -7.24], [-1.536, 0.888, -5.348], [-3.075, -1.777, -5.349], [-4.612, 0.887, -5.352], [-4.612, -0.888, -4.723], [-1.536, 4.439, -4.723], [-3.075, 1.775, -4.722], [-4.614, -0.888, -2.836], [-1.538, 4.44, -2.836], [-3.076, 1.776, -2.836], [-3.076, 0.0, -2.205], [0.0, 0.0, -2.205], [-1.538, 2.664, -2.205], [-3.076, 0.0, -0.312], [0.0, 0.0, -0.312], [-1.538, 2.664, -0.312], [-4.614, -0.888, 0.312], [-1.538, 4.44, 0.312], [-3.076, 1.776, 0.312], [-4.614, -0.888, 2.199], [-1.538, 4.44, 2.199], [-3.076, 1.776, 2.199], [-1.538, 0.888, 2.83], [-3.076, -1.776, 2.83], [-4.614, 0.888, 2.83], [-1.537, 0.889, 4.723], [-3.075, -1.776, 4.723], [-4.614, 0.889, 4.723], [-4.611, -0.886, 5.351], [-1.54, 4.441, 5.35], [-3.075, 1.774, 5.35], [-1.541, 4.443, 7.237], [-3.075, 1.774, 7.238], [-4.61, -0.884, 7.238], [-4.613, 2.665, 7.863], [-1.537, 2.666, 7.866], [-3.075, 0.002, 7.886], [-4.613, 2.665, 9.746], [-1.537, 2.666, 9.758], [-3.075, 0.003, 9.809], [-1.522, 4.441, 10.408], [-3.082, 1.791, 10.407], [-0.006, 1.765, 10.405], [-3.048, 2.101, 12.775], [-0.268, 1.636, 12.77], [-1.259, 4.289, 12.78], [-3.09, 0.006, 14.858], [-1.478, 2.69, 15.229], [0.048, 5.397, 16.373], [-2.024, -1.495, 17.879], [-2.473, 1.174, 17.85], [0.076, 2.177, 18.722]]}}], "notes_on_the_results": {"notes": ["the search could add or remove atoms at the chemical potentials given, as if from a reservoir, and the interface energy includes what that gained; had the two crystals been their only source, with pure elements left over, the same cells would give 1.68 J/m², or less if those elements reacted in turn"]}, "run_times": ["structure search with the learned potential PET-MAD (71 atoms): 560 s on 16 vCPUs (AMD EPYC).", "r²SCAN relaxation in our DFT code (71 atoms): 107 s on 16 vCPUs (Intel Xeon).", "r²SCAN single point in our DFT code (71 atoms): 89 s on 16 vCPUs (AMD EPYC)."]}